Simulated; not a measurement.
{"formula": "LiSrPuTe3", "space_group": "P2_1/m", "property": "altermagnetism and spin splitting", "method": {"name": "r²SCAN+rVV10", "program": "dft", "known_error": "Its classing of a given order agreed with a second analysis for all 137 antiferromagnets in our tests, so it is as sure as the calculated order and structure."}, "notes": ["These values belong to the calculated collinear order, which may well not be the real one, and another order would have others.", "The values leave out spin–orbit coupling.", "The remaining notes are on the crystal's structure and ground state.", "A partly filled 5f shell has several states in r²SCAN, and a calculation can end in one that is up to 0.1 eV per atom above the lowest, with another gap and another ranking of the magnetic orders.", "The moments on plutonium are the spins alone, without the orbital moment, which opposes the spin and is usually as large or larger. The real moments on plutonium, and their order, may be quite different, or they may vanish. With five 5f electrons plutonium's real moment is about 1 μB at most, and with six it is zero, so a larger spin here doesn't mean a larger real moment.", "The ground state's band edges weren't searched for again with spin–orbit coupling, so its gap with that may be too wide. The ground state's two gaps alone don't show whether spin–orbit coupling has inverted the bands.", "r²SCAN+rVV10 can choose the wrong magnetic order, or give one to a crystal that really has none."], "caution": "The crystal's structure or ground state is in some doubt; see the notes after the results.", "values": {"is_altermagnet": false, "largest_spin_moment_within_a_sphere_μB": 4.96}, "structure": {"cell": {"a": 9.163, "b": 4.508, "c": 9.732, "beta": 103}, "sites": [["Li", "2e", 0.0861, 0.25, 0.085], ["Sr", "2e", 0.1865, 0.25, 0.7387], ["Pu", "2e", 0.6714, 0.25, 0.6635], ["Te", "2e", 0.1006, 0.25, 0.3699], ["Te", "2e", 0.5657, 0.25, 0.3311], ["Te", "2e", 0.777, 0.25, 0.9906]], "relaxed_in": "r²SCAN+rVV10", "starting_structure": "a calculated one from the Alexandria database"}, "ground_state": {"method": "r²SCAN+rVV10", "program": "dft", "energy_above_hull_meV_per_atom": 41, "magnetic_order": "antiferromagnetic"}, "notes_on_the_results": {"notes": ["In the calculated order, spins are parallel out to 7.82 Å, and opposed in all of the Pu–Pu pairs at 8.15 Å and in all at 8.19 Å. The real crystal's pattern can be another.", "It isn't an altermagnet, since a translation takes one spin's atoms to the other's, which makes the two spins' bands the same at every k-point. None of the orders that were searched is one.", "The remaining notes are on the crystal's structure and ground state.", "In r²SCAN+rVV10, a gap as narrow as this crystal's is often half the real one, or less."]}}